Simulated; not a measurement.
{"reaction": "CoCp2 + HF → CoCpF + CpH", "what": "Exchange of Cp in bis(cyclopentadienyl)cobalt with HF, in the gas", "ligands": {"Cp": "cyclopentadienyl"}, "about": "Each species is calculated as one uncharged molecule in vacuum, in its lowest form found, whatever its form in a real solid, liquid or vapour. Molecules are chosen to fill series, and some have never been made.", "series": ["Exchange of Cp in MCp2 with HF, in the gas", "Exchange of X in CoX2 with HF, in the gas", "Exchange of Cp in CoCp2 with a co-reactant, in the gas"], "method": {"program": "Our DFT code, in Gaussian basis sets, with all electrons and scalar relativity (X2C).", "structures": "Shapes, conformers and spins were searched with the learned potential OrbMol-v2. The lowest few of each spin were then relaxed in PBE0-D3(BJ), which also gave the harmonic vibrations. That used x2c-TZVPPall on C and H, and the energies' basis on other atoms.", "energies": "Single points on those structures, each with a search for lower electronic states, in x2c-TZVPPall (quadruple zeta from K on) with added diffuse functions, and with no counterpoise correction. Open shells are unrestricted, and so is a singlet where that lowers it. Each species has the spin that is lowest in ωB97M-V, which is the main method. ωB97M(2) is a double hybrid. Its second-order term can fail badly for a partly filled d shell, above all in the first row.", "CCSD(T)": "On restricted Hartree–Fock orbitals, in x2c-TZVPPall, plus MP2's change on going to x2c-QZVPPall with added diffuse functions. Hf to Hg instead have cc-pwCVTZ-PP and cc-pwCVQZ-PP, with core potentials. The valence is correlated, with any shells just under it, and the rest is frozen. It isn't extrapolated to a complete basis.", "ωB97M-V in PySCF": "A repeat in a second code, PySCF, on the same structures, in def2-TZVPPD, which has core potentials beyond Kr and otherwise no relativity.", "thermal_terms": "An ideal gas at 1 bar, of rigid rotors with PBE0-D3(BJ)'s unscaled harmonic vibrations. The entropy of modes under about 100 cm⁻¹ is damped by Grimme's formula. Only one conformer counts, so entropies and free energies of floppy molecules are rough. All the methods share these terms, and the spin–orbit shift.", "charges_and_bond_orders": "Intrinsic charges and spin populations come from our DFT code's own form of intrinsic atomic orbitals, and bond orders are Wiberg–Mayer indices in similar orbitals.", "spin_orbit_coupling": "Only degenerate radicals' first-order lowering is counted, from their PBE0 orbitals, or for a free atom from our DFT code's built-in PBE atom."}, "check_against_measurements": "This reaction counts as unchecked, as the check had too few cases like it. On 30 measured exchange enthalpies (nearly all the mean, per ligand, of replacing all of a centre's halides, methyls or hydrides with HF or water), ωB97M-V is off by a mean of 5 kJ/mol (11%), and passes the marks that were set beforehand.", "check_of_the_search": "Of 139 random reactions that were searched again, with 2.5 times the effort and other random starts, 0 of 263 species and 2 of 32 saddles came out over 4 kJ/mol lower. The largest fall in a barrier was 41 kJ/mol (13%). The reaction enthalpies moved by a mean of 0.1 kJ/mol (0.04%). That leaves out 1 whose repeat hadn't ended.", "doubts": ["Some of these results are doubtful; see the notes after them."], "products_less_reactants": {"enthalpy_at_298_K_kJ_per_mol": {"ωB97M-V": 46.6, "PBE0-D3(BJ)": 52.4, "r²SCAN-D4": 93.0, "ωB97M(2)": 187.3, "CCSD(T)": 117.1, "ωB97M-V in PySCF": 49.1}, "agreement": "The 6 values agree on its sign. They span 141 kJ/mol, or 302% of ωB97M-V's.", "its_parts_kJ_per_mol": {"ωB97M-V electronic energy": 48.9, "spin–orbit shift": -3.5, "PBE0-D3(BJ) zero-point energy": 3.7, "heating to 298 K": -2.4}, "PBE0-D3(BJ)_entropy_at_298_K_J_per_mol_K": 55, "ωB97M-V_Gibbs_energy_at_1_bar_kJ_per_mol": {"298 K": 30, "500 K": 20, "700 K": 10}, "D3(BJ)_dispersion's_part_of_PBE0's_value_kJ_per_mol": 12.8}, "barrier": {"path": "One step, in the reactant's spin, in which one molecule of the co-reactant binds to the centre, and passes a hydrogen to the leaving ligand's donor atom. No other mechanism was searched, and one may be faster. No saddle in the product's spin was searched, nor the crossing to it, so the real rate may be higher or lower by powers of ten. Any complex of the two reactants isn't calculated here. Where a Lewis acid meets a base such as NH3 or H2O, the barrier from their complex can be higher by 100 kJ/mol or more.", "search": "It's the lowest found in 24 tries with the learned potential OrbMol-v2, refined in PBE0-D3(BJ). Only the potential's own saddle, which lies close by, was followed downhill to both sides.", "check_against_measurements": "This kind of step is unchecked, as the check had no such case. A check on 9 measured activation energies (of β-hydride elimination from alkyls of B, Al and Ga, and of the decay of SiH4, Si2H6 and GeH4) missed its marks, as only 5 gave a saddle in PBE0. With ωB97M-V added for such saddles, 9 of the same cases give one, and ωB97M-V is off by a mean of 10 kJ/mol (6.3%), and most on Si2H6, whose saddle lies under its products. Its changes between like molecules are 83% off, and too few are clear for a verdict.", "notes": ["The saddle is a doublet, and leads to products of that spin or to their complex. Reaching the quartet product needs a change of spin, and a saddle in that spin may lie lower."], "from_the_separate_reactants_to_the_saddle_without_tunnelling": {"enthalpy_at_298_K_kJ_per_mol": {"ωB97M-V": 85.1, "PBE0-D3(BJ)": 78.4, "r²SCAN-D4": 69.7, "ωB97M(2)": 144.7, "CCSD(T)": 123.5, "ωB97M-V in PySCF": 83.6}, "agreement": "The 6 values agree on its sign. They span 75 kJ/mol, or 88% of ωB97M-V's.", "its_parts_kJ_per_mol": {"ωB97M-V electronic energy": 92.0, "spin–orbit shift": 2.1, "PBE0-D3(BJ) zero-point energy": -3.0, "heating to 298 K": -6.0}, "PBE0-D3(BJ)_entropy_at_298_K_J_per_mol_K": -125, "ωB97M-V_Gibbs_energy_at_1_bar_kJ_per_mol": {"298 K": 122, "500 K": 149, "700 K": 175}, "D3(BJ)_dispersion's_part_of_PBE0's_value_kJ_per_mol": -5.2}, "saddle_in_PBE0-D3(BJ)": {"imaginary_wavenumber_cm⁻¹": 904, "breaking": [{"bond": "F–H", "length_Å": 1.165, "order": 0.37}, {"bond": "Co–C", "length_Å": 3.06, "order": 0.03}], "forming": [{"bond": "C–H", "length_Å": 1.387, "order": 0.37}, {"bond": "Co–F", "length_Å": 1.907, "order": 0.28}], "moving_hydrogen's_intrinsic_charge_e": 0.37, "centre's_intrinsic_charge_e": 1.05, "atoms_Å": "Co 0.000 0.000 0.000; C 0.576 0.345 1.987; C 1.681 -0.166 1.281; C 1.933 0.716 0.197; C 1.041 1.823 0.283; C 0.180 1.573 1.364; H 0.098 -0.111 2.839; H 2.197 -1.092 1.479; H 2.673 0.565 -0.574; H 0.993 2.657 -0.399; H -0.653 2.188 1.668; C -2.287 -0.923 -1.812; C -2.141 -2.219 -1.201; C -1.923 -2.057 0.143; C -1.998 -0.655 0.450; C -2.272 0.032 -0.745; H -2.715 -0.736 -2.788; H -2.098 -3.154 -1.742; H -1.707 -2.840 0.855; H -2.111 -0.244 1.443; H -2.494 1.085 -0.839; F 0.213 -0.633 -1.786; H -0.917 -0.820 -2.004"}}, "rates": {"method": "Transition-state theory for this one path, with no tunnelling or recrossing, for a free precursor molecule in 100 Pa of the co-reactant. It's capped where the step or its reverse would outrun the collisions of hard spheres 5 Å across. Where the two bind by over about 90 kJ/mol, most of the precursor can be held as their complex, and reacts more slowly than this. No saddle in the product's spin was searched, nor the crossing to it, so the real rate may be higher or lower by powers of ten. It's the forward rate alone, in the high-pressure limit, so a small molecule at a reactor's pressure can be far slower, and a surface far faster. The rates aren't checked against measurements, and an error of 10 kJ/mol changes one 8-fold at 300 °C. The methods share their entropies, whose error can be tenfold too, and isn't in the spread.", "200 °C": {"log10_of_the_rate_per_s": {"ωB97M-V": -6.0, "PBE0-D3(BJ)": -5.3, "r²SCAN-D4": -4.3, "ωB97M(2)": -12.6, "CCSD(T)": -10.3}, "spread_across_methods_in_powers_of_ten": 8.3, "in_ωB97M-V": {"set_by": "the saddle", "ΔH_kJ_per_mol": 84, "log10_of_the_prefactor_of_exp(−ΔH/RT)_per_s": 3.2}}, "300 °C": {"log10_of_the_rate_per_s": {"ωB97M-V": -4.4, "PBE0-D3(BJ)": -3.8, "r²SCAN-D4": -3.0, "ωB97M(2)": -9.8, "CCSD(T)": -7.9}, "spread_across_methods_in_powers_of_ten": 6.8, "in_ωB97M-V": {"set_by": "the saddle", "ΔH_kJ_per_mol": 83, "log10_of_the_prefactor_of_exp(−ΔH/RT)_per_s": 3.2}}, "400 °C": {"log10_of_the_rate_per_s": {"ωB97M-V": -3.2, "PBE0-D3(BJ)": -2.7, "r²SCAN-D4": -2.0, "ωB97M(2)": -7.8, "CCSD(T)": -6.2}, "spread_across_methods_in_powers_of_ten": 5.8, "in_ωB97M-V": {"set_by": "the saddle", "ΔH_kJ_per_mol": 84, "log10_of_the_prefactor_of_exp(−ΔH/RT)_per_s": 3.3}}}, "species": [{"species": "CoCp2", "name": "bis(cyclopentadienyl)cobalt", "formula": "C10H10Co", "spin": "doublet", "⟨S²⟩_in_ωB97M-V": 0.768, "spins_tried": ["doublet", "quartet"], "electronic_energies_of_other_low_spins_over_this_one_kJ_per_mol": {"quartet": {"ωB97M-V": 11.2, "PBE0-D3(BJ)": 14.5, "r²SCAN-D4": 54.6, "ωB97M(2)": 133.2}}, "starts_relaxed": {"by the learned potential": 66, "by DFT, until clearly higher": 2}, "in_PBE0-D3(BJ)": {"bonds_to_the_centre": [{"ligand": "Cp", "count": 2, "binds": "by 5 of its 5 possible donor atoms", "distances_Å": {"Co–C": [2.072, 2.074, 2.117, 2.119, 2.133]}, "sum_of_those_bonds'_orders": 1.24, "ligand's_intrinsic_charge_e": -0.47}], "angles_degrees": {"Cp–Co–Cp": [180]}, "centre's_charge_e": {"intrinsic": 0.94, "Bader": 0.75}, "centre's_intrinsic_spin_population": 0.89, "dipole_moment_D": 0.0, "highest_filled_level_eV": -4.39, "orbital_gap_eV": 3.19, "zero_point_energy_kJ_per_mol": 439.0, "entropy_at_298_K_J_per_mol_K": 394, "strongest_harmonic_infrared_bands_[cm⁻¹,km/mol]": [[801, 152], [848, 18], [1018, 22], [1043, 32], [1409, 25]], "atoms_Å": "Co 0.000 0.000 0.000; C 1.232 0.303 1.697; C 1.969 -0.342 0.699; C 1.959 0.498 -0.463; C 1.284 1.697 -0.147; C 0.759 1.543 1.156; H 1.006 -0.083 2.678; H 2.422 -1.319 0.766; H 2.431 0.266 -1.405; H 1.105 2.525 -0.814; H 0.144 2.259 1.679; C -1.231 -0.304 -1.697; C -0.759 -1.544 -1.156; C -1.285 -1.697 0.147; C -1.960 -0.497 0.462; C -1.969 0.342 -0.699; H -1.005 0.082 -2.679; H -0.144 -2.260 -1.679; H -1.106 -2.524 0.815; H -2.432 -0.265 1.405; H -2.421 1.319 -0.767"}}, {"species": "HF", "name": "hydrogen fluoride", "formula": "HF", "smiles": "F", "spin": "singlet"}, {"species": "CoCpF", "name": "(cyclopentadienyl)fluorocobalt", "formula": "C5H5CoF", "spin": "quartet", "⟨S²⟩_in_ωB97M-V": 3.763, "spins_tried": ["doublet", "quartet"], "electronic_energies_of_other_low_spins_over_this_one_kJ_per_mol": {"broken-symmetry doublet (a mixture of spins, with ⟨S²⟩ = 1.25 in ωB97M-V)": {"ωB97M-V": 67.7, "PBE0-D3(BJ)": 62.2, "r²SCAN-D4": 36.5, "ωB97M(2)": 24.8}}, "starts_relaxed": {"by the learned potential": 50, "by DFT, until clearly higher": 2}, "in_PBE0-D3(BJ)": {"bonds_to_the_centre": [{"ligand": "Cp", "count": 1, "binds": "by 5 of its 5 possible donor atoms", "distances_Å": {"Co–C": [2.156, 2.157, 2.218, 2.218, 2.257]}, "sum_of_those_bonds'_orders": 0.88, "ligand's_intrinsic_charge_e": -0.61}, {"ligand": "F", "count": 1, "distances_Å": {"Co–F": 1.772}, "bond_order": 0.51, "relaxed_force_constant_N_per_m": 349, "ligand's_intrinsic_charge_e": -0.71}], "angles_degrees": {"Cp–Co–F": [167]}, "centre's_charge_e": {"intrinsic": 1.32, "Bader": 1.15}, "centre's_intrinsic_spin_population": 2.62, "dipole_moment_D": 3.34, "highest_filled_level_eV": -6.92, "orbital_gap_eV": 4.44, "zero_point_energy_kJ_per_mol": 223.8, "entropy_at_298_K_J_per_mol_K": 349, "strongest_harmonic_infrared_bands_[cm⁻¹,km/mol]": [[649, 116], [815, 50], [826, 101], [1032, 41], [1470, 2]], "atoms_Å": "Co 0.000 0.000 0.000; C 2.037 0.625 -0.335; C 1.263 1.746 0.073; C 0.823 1.510 1.400; C 1.323 0.254 1.811; C 2.069 -0.295 0.744; H 2.526 0.502 -1.288; H 1.061 2.627 -0.516; H 0.201 2.167 1.988; H 1.134 -0.222 2.761; H 2.563 -1.255 0.744; F -1.484 -0.906 -0.341"}}, {"species": "CpH", "name": "cyclopentadiene", "formula": "C5H6", "smiles": "C1=CCC=C1", "spin": "singlet"}], "notes_on_the_results": {"doubts": ["ωB97M-V's reaction energy is 70 kJ/mol below CCSD(T)'s 119 (both electronic), so the main value is unsure.", "The reaction energy by ωB97M(2) lies 94 kJ/mol outside the range of ωB97M-V, PBE0-D3(BJ) and r²SCAN-D4. Either side may be wrong, as where one determinant describes a species badly.", "ωB97M-V's barrier is 38 kJ/mol below CCSD(T)'s 130 (both electronic), so the main value is unsure.", "The barrier by ωB97M(2) lies 60 kJ/mol outside the range of ωB97M-V, PBE0-D3(BJ) and r²SCAN-D4. Either side may be wrong, as where one determinant describes a species badly.", "In ωB97M-V the quartet of CoCp2 is only 11 kJ/mol higher, which is too little to be sure of its spin.", "CCSD(T) is unsure for CoCp2, whose T1 diagnostic is 0.043.", "CCSD(T) is unsure for the saddle, whose T1 diagnostic is 0.050."]}, "run_times": ["search over shapes, conformers and spins, with the learned potential OrbMol-v2, 4 runs (2 to 21 atoms): 10 to 182 s each on 4 vCPUs (AMD EPYC, Intel Xeon).", "PBE0-D3(BJ) relaxations and vibrations, in our DFT code (21 atoms): 856 s on 8 vCPUs (AMD EPYC).", "single points in four functionals, with PBE0's charges and bond orders, in our DFT code, 3 runs (21 to 23 atoms): 537 to 680 s each on 8 vCPUs (AMD EPYC).", "PBE0-D3(BJ) relaxations and vibrations, in our DFT code, 3 runs (2 to 12 atoms): 4 to 704 s each on 4 vCPUs (AMD EPYC).", "single points in four functionals, with PBE0's charges and bond orders, in our DFT code, 4 runs (2 to 12 atoms): 9 to 473 s each on 4 vCPUs (AMD EPYC).", "CCSD(T) in a triple-zeta basis, and MP2 in a quadruple-zeta one, in our DFT code (21 atoms): 126 s on one H200.", "CCSD(T) in a triple-zeta basis, and MP2 in a quadruple-zeta one, in our DFT code (2 atoms): 3 s on 4 vCPUs (AMD EPYC).", "CCSD(T) in a triple-zeta basis, and MP2 in a quadruple-zeta one, in our DFT code (12 atoms): 1,106 s on 16 vCPUs (AMD EPYC).", "CCSD(T) in a triple-zeta basis, and MP2 in a quadruple-zeta one, in our DFT code (11 atoms): 24 s on 8 vCPUs (AMD EPYC).", "search for the saddle point, with the learned potential OrbMol-v2 (23 atoms): 463 s on 4 vCPUs (AMD EPYC).", "PBE0-D3(BJ) saddle search and vibrations, in our DFT code (23 atoms): 458 s on 8 vCPUs (AMD EPYC).", "CCSD(T) in a triple-zeta basis, and MP2 in a quadruple-zeta one, in our DFT code (23 atoms): 230 s on one H100."]}